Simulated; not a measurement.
{"formula": "Ba2AuP3", "space_group": "P2_1/c", "property": "Mössbauer parameters", "of": {"nucleus": "197Au"}, "method": {"name": "r²SCAN+rVV10", "program": "dft", "known_error": "Those of linear gold(I) were 11 to 38% too small, and those of square-planar gold(III) up to 1.9 mm/s off, most of all where the measured one is near zero."}, "notes": ["Spin–orbit coupling is left out, which can move the gradients at and beside Au. In our tests it moved some heavy elements' by next to nothing, and Bi's in Bi₂Se₃ by over half.", "The line was fitted to shifts from −1.47 to +2.45 mm/s, so one outside that range may be further off."], "caution": "The crystal's structure or ground state is in some doubt; see the notes after the results.", "structure": {"cell": {"a": 6.516, "b": 7.207, "c": 13.066, "beta": 91.95}, "sites": [["Ba", "4e", 0.1238, 0.2342, 0.1706], ["Ba", "4e", 0.3363, 0.7416, 0.0598], ["Au", "4e", 0.3712, 0.5859, 0.3139], ["P", "4e", 0.1791, 0.1238, 0.9216], ["P", "4e", 0.1664, 0.073, 0.3982], ["P", "4e", 0.409, 0.5791, 0.8106]], "relaxed_in": "r²SCAN+rVV10", "starting_structure": "a guess, made by putting other elements into another crystal's structure, and relaxing or resizing it with learned potentials"}, "values": {"sites": {"Au": {"isomer_shift_mm_per_s": null, "quadrupole_splitting_mm_per_s": 4.51, "Vzz_1e21_V_per_m2": 41.9, "asymmetry": 0.3, "Vzz_axis": "at 89° to its shortest bond (to P)"}}}, "ground_state": {"method": "r²SCAN+rVV10", "program": "dft", "energy_above_hull_meV_per_atom": 0, "magnetic_order": "none"}, "notes_on_the_results": {"notes": ["The parameters are for atoms at rest. Velocities are for the γ ray of 77.3 keV. The splitting has the sign of eQVzz, for the ground level's tabulated quadrupole moment Q of +547 mb (Stone, IAEA, INDC(NDS)-0833, 2021).", "At Au the isomer shift comes out as +2.91 mm/s.", "By Löwdin's projections in the DFT code, Au's d orbitals hold 9.60 electrons, and dxy + dx²−y² − (dxz + dyz)/2 − dz² is −0.08, with z along the axis of Vzz. These counts move charge from anions to cations, so they compare only between sites with like neighbours, and to about 0.03 electron. A positive imbalance makes Vzz more positive, but uneven p orbitals, which aren't counted, often outweigh it.", "The isomer shift is against a source in Pt, from the density at the nucleus by a straight line that is fitted to the measured shifts of 12 sites. It misses those by nearly a fifth of their range, so the shift isn't given as a value.", "The remaining notes are on the crystal's structure and ground state.", "At its size, the gap in r²SCAN+rVV10 is typically 20 to 40% too narrow, by our tests, and can be under half the real one."]}, "run_times": {"this_property": ["r²SCAN+rVV10 single point with electric field gradients (24 atoms, 64 k-points): 1.7 min on 4 vCPUs (Intel Xeon).", "r²SCAN+rVV10 single point (24 atoms, 64 k-points): 31 s on 16 vCPUs (AMD EPYC).", "Together these used 15 vCPU-minutes."]}}